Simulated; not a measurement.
{"formula": "ZrNbZn4", "space_group": "F-43m", "property": "altermagnetism and spin splitting", "method": {"name": "r²SCAN", "program": "dft", "known_error": "Its classing of a given order agreed with a second analysis for all 137 antiferromagnets in our tests, so it is as sure as the calculated order and structure."}, "notes": ["In the calculated order, spins are opposed in half of the Nb–Nb pairs at 5.10 Å and in all at 7.22 Å. The real crystal's pattern can be another.", "The remaining notes are on the crystal's structure and ground state.", "r²SCAN can give a metal moments that are too large, or that the real one lacks, and can choose the wrong order."], "caution": "The crystal's structure or ground state is in some doubt; see the notes after the results.", "values": {"is_altermagnet": false, "largest_spin_moment_within_a_sphere_μB": 0.88}, "structure": {"cell": {"a": 7.216}, "sites": [["Zr", "4a", 0, 0, 0], ["Nb", "4c", 0.25, 0.25, 0.25], ["Zn", "16e", 0.6245, 0.6245, 0.6245]], "relaxed_in": "r²SCAN", "starting_structure": "a calculated one from the Alexandria database"}, "ground_state": {"method": "r²SCAN", "program": "dft", "energy_above_hull_meV_per_atom": 23, "magnetic_order": "antiferromagnetic"}, "notes_on_the_results": {"notes": ["It isn't an altermagnet, since a translation takes one spin's atoms to the other's, which makes the two spins' bands the same at every k-point. None of the orders that were searched is one.", "The remaining notes are on the crystal's structure and ground state.", "In its magnetic order, a distortion strains the crystal by up to 0.9% and shifts atoms by up to 0.03 Å, which is averaged out in the structure that is given."]}}